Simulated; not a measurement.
{"layers_of": "H", "formula": "H", "series": "Only the coverage changes.", "face": "Ni(111)", "about": "Part of a network of reactions for the thermal atomic layer deposition of Ni on itself. The slab was cut from the crystal at rev-vdW-DF2's lattice (a = 3.497 Å), and is 6.1 Å thick, with its lowest 50% of atoms held. It's a magnet in rev-vdW-DF2, with up to 0.7 μB on an atom, and the learned potentials that proposed its structures take no spin. In rev-vdW-DF2's tests of this slab with Cl, CO and an adatom, a finer k-mesh than the energies' moved an energy of adsorption by up to 0.01 eV (0.8%), a wider cell (where the site was the same) by 0.007 eV (0.4%), and more held layers by 0.01 eV (0.6%), where the percentages are of those energies' mean size. r²SCAN+rVV10 makes the clean slab a stronger magnet than rev-vdW-DF2 does (0.81 μB an atom against 0.65), and can stand apart on it: counted from CH₄ and H₂, it puts a C atom 0.48 eV higher, against at most 0.13 on the pure metals without spin.", "method": "Plane-wave PAW DFT in our DFT code. rev-vdW-DF2 made the structures and vibrations, from starts that learned potentials proposed, and r²SCAN+rVV10, optB88-vdW and RPBE are single points on those structures. optB88-vdW is close kin to rev-vdW-DF2, so their agreement shows little. RPBE has no dispersion, so it binds large fragments too weakly, to the slab and to each other. A star marks what is adsorbed. Energies are electronic, with no zero-point energy unless they say so. PET-MAD ran with D3 dispersion. The slab is Ni64, with its lowest 32 atoms held, in a cell of 0.85 nm² by 20 Å, with a dipole correction. Its k-mesh is 2×2 shifted for structures and 3×3 shifted for energies, which are extrapolated from a Gaussian smearing of 0.2 eV. Each energy had a search for lower electronic states. rev-vdW-DF2's also tested for a magnet, and the other methods have spin only where it found one. Each layer is the lowest that was found with every copy whole and touching the slab, and with no atom of the slab over about 1.8 Å from its site. It has to repeat with the cell, so an order that doesn't fit is missed. Copies may not come within bonding distance, of about 1.25 single bonds, except by metal, Si or B atoms, or as bare P. Nothing here tests a layer against breaking up, or against a compound of the film.", "known_errors": ["Against 9 binding energies of H, O and small molecules on Ru, Rh and Ir, derived from measurements, the mean absolute error was 0.33 eV (29% of the mean size) in rev-vdW-DF2, 0.49 (43%) in r²SCAN+rVV10, 0.33 (29%) in optB88-vdW and 0.29 (25%) in RPBE. In rev-vdW-DF2, all of them were too strong. RPBE's error is mostly that of NH₃ and two alkanes, which it binds too weakly or not at all. In rev-vdW-DF2, 7 differences between them of over 0.2 eV (0.61 on average) were 25% off, and 100% had the right sign. So rev-vdW-DF2 missed our pass mark (0.2 eV and 25%, with differences under 50% off and 85% right in sign). Trends between faces are barely tested. No measured case had a halogen, a precursor or a large ligand, or was on Mo or a compound.", "Against the 7 densest layers seen in vacuum on Ru and Rh, the mean absolute error was 0.10 of a layer (17% of the mean size) in rev-vdW-DF2, 0.14 (23%) in r²SCAN+rVV10, 0.10 (17%) in optB88-vdW and 0.08 (14%) in RPBE. Ours end where one more molecule binds by under 30 kT, partly at assumed temperatures, and Cl's and Br's were 56% and 31% too dense in rev-vdW-DF2, though slow sticking may limit the measured ones. Against 2 measured falls of binding with coverage on Ru, the mean absolute error was 0.18 eV (41% of the mean size) in rev-vdW-DF2, 0.15 (34%) in r²SCAN+rVV10, 0.18 (40%) in optB88-vdW and 0.07 (16%) in RPBE. So rev-vdW-DF2 met our pass mark (20% in the layers, and 0.2 eV and 50% in the falls). No measured case was of a large ligand, or on Mo or a compound.", "For 42 random fragments and faces, a search twice as long from another seed differed by 0.010 eV a copy on average over 216 counts (4% of their mean change with coverage), and 0.24 at worst, where no atom of the slab had moved by over 0.8 Å. Where one had, it was 0.037 eV a copy on average over 69 counts (11% of their mean change with coverage), and 0.23 at worst.", "In 54 random cases with no spin in the narrower cells, VASP's r²SCAN+rVV10 gave the changes in a copy's mean energy with coverage within 0.011 eV of this program's on average (2.4% of their mean size), and 0.05 eV at worst."], "search": "At each count the learned potential PET-MAD began 64 to 80 relaxations, of ordered and random arrangements and of changes to the lowest. Another learned potential also ranked the lowest, with short anneals. DFT relaxed up to 4 of each count, and a lower one may exist.", "reaction": "½ H2(g) → H*", "how_to_read": "A further copy's energy is the mean for those added since the row before. Structures have z from the clean slab's highest atom. Only the last listed copy vibrates, with everything else still, and it needn't be a typical one.", "clean_face_in_rev-vdW-DF2": {"sides_Å": [[9.89, 0.0], [-4.95, 8.57]], "repeats_of_its_smallest_cell": 16, "work_function_eV": 5.33, "highest_atoms_Å": "Ni 1.24 0.71 -2.00; Ni 0.00 2.85 -2.00; Ni -1.23 5.00 -2.00; Ni -2.47 7.14 -2.00; Ni 3.71 0.71 -2.00; Ni 2.48 2.85 -2.00; Ni 1.24 4.99 -2.00; Ni 0.00 7.14 -2.00; Ni 6.18 0.71 -2.00; Ni 4.95 2.85 -2.00; Ni 3.71 4.99 -2.00; Ni 2.48 7.14 -2.00; Ni 8.66 0.71 -2.00; Ni 7.42 2.85 -2.00; Ni 6.18 4.99 -2.00; Ni 4.95 7.14 -2.00; Ni 0.00 0.00 0.00; Ni -1.23 2.14 0.00; Ni -2.47 4.28 0.00; Ni -3.71 6.42 0.00; Ni 2.47 0.00 0.00; Ni 1.24 2.14 0.00; Ni 0.00 4.28 0.00; Ni -1.23 6.42 0.00; Ni 4.95 0.00 0.00; Ni 3.71 2.14 0.00; Ni 2.47 4.28 0.00; Ni 1.24 6.42 0.00; Ni 7.42 0.00 0.00; Ni 6.18 2.14 0.00; Ni 4.95 4.28 0.00; Ni 3.71 6.42 0.00"}, "layers": [{"copies": 1, "per_nm²": 1.2, "each_further_copy_eV": {"rev-vdW-DF2": -0.54, "r²SCAN+rVV10": -0.6, "optB88-vdW": -0.49, "RPBE": -0.38, "range": "0.22 eV, 44% of their mean size (0.11 eV without RPBE)", "signs": "agree"}, "in_rev-vdW-DF2": {"copies_by_their_bonds": {"H to 3 Ni": 1}, "bonds_to_the_slab_Å": {"H–Ni": "1.70 to 1.71"}, "mean_bader_charge_e": -0.24, "work_function_eV": 5.34, "moment_of_the_cell_μB": {"clean": 41.45, "with_it": 40.97}, "largest_move_of_a_slab_atom_Å": 0.03, "the_last_copy's_wavenumbers_cm-1": "852 863 1124", "structure_Å": "H 1.24 3.57 0.94"}}, {"copies": 4, "per_nm²": 4.7, "each_further_copy_eV": {"rev-vdW-DF2": -0.56, "r²SCAN+rVV10": -0.64, "optB88-vdW": -0.51, "RPBE": -0.41, "range": "0.23 eV, 43% of their mean size (0.13 eV without RPBE)", "signs": "agree"}, "mean_of_all_copies_eV": {"rev-vdW-DF2": -0.56, "r²SCAN+rVV10": -0.63, "optB88-vdW": -0.51, "RPBE": -0.4}, "in_rev-vdW-DF2": {"copies_by_their_bonds": {"H to 3 Ni": 4}, "bonds_to_the_slab_Å": {"H–Ni": "1.69 to 1.71"}, "to_the_nearest_other_copy_Å": "2.86", "mean_bader_charge_e": -0.23, "work_function_eV": 5.38, "moment_of_the_cell_μB": {"clean": 41.45, "with_it": 39.83}, "largest_move_of_a_slab_atom_Å": 0.06, "the_last_copy's_wavenumbers_cm-1": "837 883 1150", "structure_Å": "H 3.72 7.85 0.96; H 3.70 4.99 0.97; H 6.20 3.57 0.96; H 6.18 0.71 0.97"}}, {"copies": 6, "per_nm²": 7.1, "each_further_copy_eV": {"rev-vdW-DF2": -0.57, "r²SCAN+rVV10": -0.66, "optB88-vdW": -0.52, "RPBE": -0.41, "range": "0.25 eV, 46% of their mean size (0.14 eV without RPBE)", "signs": "agree"}, "mean_of_all_copies_eV": {"rev-vdW-DF2": -0.56, "r²SCAN+rVV10": -0.64, "optB88-vdW": -0.51, "RPBE": -0.41}, "in_rev-vdW-DF2": {"copies_by_their_bonds": {"H to 3 Ni": 6}, "bonds_to_the_slab_Å": {"H–Ni": "1.69 to 1.71"}, "to_the_nearest_other_copy_Å": "2.84 to 2.86", "mean_bader_charge_e": -0.23, "work_function_eV": 5.4, "moment_of_the_cell_μB": {"clean": 41.45, "with_it": 38.9}, "largest_move_of_a_slab_atom_Å": 0.06, "the_last_copy's_wavenumbers_cm-1": "846 880 1150", "structure_Å": "H 1.25 0.70 0.96; H 3.71 7.84 0.97; H 1.23 3.57 0.95; H 3.71 5.00 0.98; H 6.19 3.57 0.96; H 6.17 0.70 0.96"}}, {"copies": 8, "per_nm²": 9.4, "each_further_copy_eV": {"rev-vdW-DF2": -0.56, "r²SCAN+rVV10": -0.67, "optB88-vdW": -0.5, "RPBE": -0.38, "range": "0.29 eV, 55% of their mean size (0.17 eV without RPBE)", "signs": "agree"}, "mean_of_all_copies_eV": {"rev-vdW-DF2": -0.56, "r²SCAN+rVV10": -0.64, "optB88-vdW": -0.51, "RPBE": -0.4}, "in_rev-vdW-DF2": {"copies_by_their_bonds": {"H to 3 Ni": 8}, "bonds_to_the_slab_Å": {"H–Ni": "1.67 to 1.73"}, "to_the_nearest_other_copy_Å": "2.50 to 2.86", "mean_bader_charge_e": -0.23, "work_function_eV": 5.41, "moment_of_the_cell_μB": {"clean": 41.45, "with_it": 37.82}, "largest_move_of_a_slab_atom_Å": 0.06, "the_last_copy's_wavenumbers_cm-1": "863 951 1161", "structure_Å": "H 1.24 0.71 0.97; H 3.73 7.84 0.96; H 1.24 3.57 0.96; H 3.71 5.00 0.97; H 6.19 3.53 0.95; H 6.20 0.70 0.97; H -2.43 5.69 0.93; H -1.20 7.86 0.95"}}, {"copies": 10, "per_nm²": 11.8, "each_further_copy_eV": {"rev-vdW-DF2": -0.53, "r²SCAN+rVV10": -0.61, "optB88-vdW": -0.48, "RPBE": -0.36, "range": "0.25 eV, 51% of their mean size (0.13 eV without RPBE)", "signs": "agree"}, "mean_of_all_copies_eV": {"rev-vdW-DF2": -0.55, "r²SCAN+rVV10": -0.64, "optB88-vdW": -0.5, "RPBE": -0.39}, "in_rev-vdW-DF2": {"copies_by_their_bonds": {"H to 3 Ni": 10}, "bonds_to_the_slab_Å": {"H–Ni": "1.68 to 1.70"}, "to_the_nearest_other_copy_Å": "2.52 to 2.84", "mean_bader_charge_e": -0.22, "work_function_eV": 5.4, "moment_of_the_cell_μB": {"clean": 41.45, "with_it": 36.44}, "largest_move_of_a_slab_atom_Å": 0.11, "the_last_copy's_wavenumbers_cm-1": "966 983 1148", "structure_Å": "H 1.24 0.70 0.97; H 3.72 7.84 0.95; H 1.30 3.53 0.96; H 3.72 5.00 0.97; H 6.15 3.53 0.96; H 6.20 0.70 0.97; H -2.50 5.72 0.93; H -1.22 7.90 0.96; H 0.05 5.72 0.93; H -1.22 3.52 0.93"}}, {"copies": 12, "per_nm²": 14.2, "each_further_copy_eV": {"rev-vdW-DF2": -0.49, "r²SCAN+rVV10": -0.6, "optB88-vdW": -0.44, "RPBE": -0.3, "range": "0.30 eV, 66% of their mean size (0.16 eV without RPBE)", "signs": "agree"}, "mean_of_all_copies_eV": {"rev-vdW-DF2": -0.54, "r²SCAN+rVV10": -0.63, "optB88-vdW": -0.49, "RPBE": -0.38}, "in_rev-vdW-DF2": {"copies_by_their_bonds": {"H to 3 Ni": 12}, "bonds_to_the_slab_Å": {"H–Ni": "1.67 to 1.70"}, "to_the_nearest_other_copy_Å": "2.45 to 2.82", "mean_bader_charge_e": -0.21, "work_function_eV": 5.37, "moment_of_the_cell_μB": {"clean": 41.45, "with_it": 34.77}, "largest_move_of_a_slab_atom_Å": 0.09, "the_last_copy's_wavenumbers_cm-1": "958 983 1167", "structure_Å": "H -2.50 5.73 0.94; H 1.24 0.71 0.97; H 7.46 1.41 0.93; H 6.15 3.58 0.95; H 1.30 3.53 0.95; H 3.77 7.81 0.95; H 3.71 4.99 0.97; H -1.20 3.54 0.93; H 1.27 7.82 0.93; H -1.26 7.87 0.95; H 0.04 5.70 0.92; H 4.92 1.45 0.94"}}, {"copies": 14, "per_nm²": 16.5, "each_further_copy_eV": {"rev-vdW-DF2": -0.49, "r²SCAN+rVV10": -0.62, "optB88-vdW": -0.43, "RPBE": -0.31, "range": "0.31 eV, 67% of their mean size (0.19 eV without RPBE)", "signs": "agree"}, "mean_of_all_copies_eV": {"rev-vdW-DF2": -0.54, "r²SCAN+rVV10": -0.63, "optB88-vdW": -0.48, "RPBE": -0.37}, "in_rev-vdW-DF2": {"copies_by_their_bonds": {"H to 3 Ni": 14}, "bonds_to_the_slab_Å": {"H–Ni": "1.66 to 1.69"}, "to_the_nearest_other_copy_Å": "2.44 to 2.81", "mean_bader_charge_e": -0.21, "work_function_eV": 5.32, "moment_of_the_cell_μB": {"clean": 41.45, "with_it": 33.28}, "largest_move_of_a_slab_atom_Å": 0.08, "the_last_copy's_wavenumbers_cm-1": "954 1038 1181", "structure_Å": "H -1.22 3.56 0.92; H -1.22 7.84 0.95; H 0.04 5.70 0.94; H 3.72 4.99 0.97; H 3.72 7.79 0.94; H 1.29 3.58 0.94; H 4.95 1.45 0.93; H 0.02 1.42 0.92; H 1.27 7.82 0.94; H 7.43 1.42 0.92; H 2.50 1.45 0.93; H -3.71 7.82 0.93; H 6.15 3.59 0.94; H -2.49 5.70 0.93"}}, {"copies": 16, "per_nm²": 18.9, "each_further_copy_eV": {"rev-vdW-DF2": -0.5, "r²SCAN+rVV10": -0.63, "optB88-vdW": -0.44, "RPBE": -0.29, "range": "0.34 eV, 73% of their mean size (0.19 eV without RPBE)", "signs": "agree"}, "mean_of_all_copies_eV": {"rev-vdW-DF2": -0.53, "r²SCAN+rVV10": -0.63, "optB88-vdW": -0.48, "RPBE": -0.36}, "in_rev-vdW-DF2": {"copies_by_their_bonds": {"H to 3 Ni": 16}, "bonds_to_the_slab_Å": {"H–Ni": "1.67"}, "to_the_nearest_other_copy_Å": "2.47", "mean_bader_charge_e": -0.2, "work_function_eV": 5.27, "moment_of_the_cell_μB": {"clean": 41.45, "with_it": 31.86}, "largest_move_of_a_slab_atom_Å": 0.05, "the_last_copy's_wavenumbers_cm-1": "1027 1032 1174", "structure_Å": "H -3.70 7.85 0.92; H -2.46 5.70 0.92; H 2.48 5.70 0.92; H 6.19 3.56 0.92; H 3.72 3.56 0.92; H 1.25 7.85 0.92; H 0.01 1.42 0.92; H -1.23 7.85 0.92; H -1.23 3.56 0.92; H 2.48 1.42 0.92; H 7.43 1.42 0.92; H 0.01 5.70 0.92; H 4.96 1.42 0.92; H 1.25 3.56 0.92; H 4.96 5.70 0.92; H 3.72 7.85 0.92"}}, {"copies": 20, "per_nm²": 23.6, "each_further_copy_eV": {"rev-vdW-DF2": 0.12, "r²SCAN+rVV10": 0.13, "optB88-vdW": 0.21, "RPBE": 0.28, "range": "0.16 eV, 86% of their mean size (0.09 eV without RPBE)", "signs": "agree"}, "mean_of_all_copies_eV": {"rev-vdW-DF2": -0.4, "r²SCAN+rVV10": -0.48, "optB88-vdW": -0.34, "RPBE": -0.23}, "in_rev-vdW-DF2": {"copies_by_their_bonds": {"H to 3 Ni": 16, "H to 4 Ni": 4}, "bonds_to_the_slab_Å": {"H–Ni": "1.66 to 1.83"}, "to_the_nearest_other_copy_Å": "2.10 to 2.45", "copies_under_a_slab_atom": 4, "mean_bader_charge_e": -0.2, "work_function_eV": 5.27, "moment_of_the_cell_μB": {"clean": 41.45, "with_it": 29.4}, "largest_move_of_a_slab_atom_Å": 0.28, "the_last_copy_is_bonded": "H to 4 Ni", "the_last_copy's_wavenumbers_cm-1": "710 743 815", "structure_Å": "H -3.72 7.88 1.11; H -2.44 5.67 1.11; H 2.47 5.69 0.98; H 6.19 3.54 0.98; H 3.70 3.55 0.97; H 1.27 7.84 0.96; H 0.01 1.45 0.97; H -1.20 7.86 1.08; H -1.20 3.54 0.97; H 2.48 1.47 0.99; H 7.43 1.42 0.93; H 0.05 5.68 0.99; H 4.96 1.44 0.95; H 1.25 3.56 0.97; H 4.91 5.68 1.09; H 3.70 7.86 0.98; H 4.92 5.70 -1.01; H -3.72 7.89 -1.01; H -1.21 7.87 -1.02; H -2.45 5.68 -1.01"}}], "denser_layers": "The search stopped at our limit of 24 copies a nm². The last rows may lie past any real saturation.", "whether_the_methods_agree_on_further_copies": {"margin_eV": 0.05, "on_each_member's_sign": {"agree": 9, "disagree": 0}, "on_each_pair's_order": {"agree": 10, "disagree": 0, "too_close_to_tell": 26}}, "run_times": ["a search for a fragment's layers with the learned potential PET-MAD (84 atoms): 907 s on 16 vCPUs (Intel Xeon).", "anneals by molecular dynamics, and relaxations with a learned potential, and not DFT, 9 runs (65 to 84 atoms): 80 to 148 s each on one shared H100.", "relaxations with a learned potential, and not DFT, 9 runs (65 to 84 atoms): 1 to 2 s each on one shared H100.", "rev-vdW-DF2 relaxation of a slab in our DFT code, 36 runs (64 to 84 atoms): 72 to 473 s each on 16 vCPUs (AMD EPYC, Intel Xeon).", "rev-vdW-DF2 single point on a slab in our DFT code, with a search for lower electronic states, 11 runs (64 to 84 atoms): 79 to 388 s each on 16 vCPUs (AMD EPYC, Intel Xeon).", "r²SCAN+rVV10 single point on a slab in our DFT code, with a search for lower electronic states, 10 runs (64 to 84 atoms): 303 to 2,416 s each on 16 vCPUs (AMD EPYC, Intel Xeon).", "optB88-vdW single point on a slab in our DFT code, with a search for lower electronic states, 10 runs (64 to 84 atoms): 123 to 367 s each on 16 vCPUs (AMD EPYC, Intel Xeon).", "RPBE single point on a slab in our DFT code, with a search for lower electronic states, 10 runs (64 to 84 atoms): 90 to 521 s each on 16 vCPUs (AMD EPYC, Intel Xeon).", "rev-vdW-DF2 force constants of an adsorbate by finite differences in our DFT code, 9 runs (65 to 84 atoms): 100 to 413 s each on 16 vCPUs (AMD EPYC, Intel Xeon)."]}